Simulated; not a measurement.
{"film": "amorphous Ga–Zn oxide (Ga:Zn = 1:1)", "defect": "one added H", "method": "Plane-wave PAW DFT in VASP 6.6.1, with the potentials In_d, Ga_d_GW, Zn, O and H, at 450 eV, in a periodic amorphous cell of about 72 metal atoms, made self-consistent at the one k-point (¼, ¼, ¼). Each run begins with a rough one in PBEsol, which in a charged cell gives a BRMIX warning, as it starts from neutral atoms. Every run is a single point at a structure that r²SCAN relaxed in our DFT code, in a cell that a learned potential had quenched. A defect's structure is a minimum from a search about one site. It needn't be the lowest there, nor its charge the stable one. The cell has one defect for about 100 O, and a uniform background cancels any charge. Its O are matched to the perfect film's by the least movement, which also names any vacant site, and a distance from the defect is from the nearest of that site and its H. r²SCAN and LAK are meta-GGAs, and HSE06 is a screened hybrid. A quadrupole coupling, as NMR sees it, is C_Q = eQV_zz/h, where V_zz is the largest principal value in size of the electric field gradient at the nucleus, with the atoms at rest and no spin. η is that tensor's asymmetry, from 0 to 1, and near 1 the sign of C_Q means little. Q is 2.85783 for ²H, −25.58 for ¹⁷O, 772 for ¹¹⁵In, 107 for ⁷¹Ga and 122 for ⁶⁷Zn, in mb (Pyykkö, Mol. Phys. 116, 1328, 2018), the last good to 8%. The cores are frozen, so their polarisation is left out. The atoms described are any H, any hydroxyl's O, the nearest metal to any H on metal and, where electrons are trapped, the nearby metal or pair of metals whose spheres gain most s electrons in r²SCAN. Beside an H, those must also match the metals that hold the electrons in our DFT code. If that leaves no O or no metal, the most changed one is added, which is that within 4 Å whose 1s level the defect moves most, up or down. In, Ga and Zn count as bonded to O within 2.65, 2.35 and 2.5 Å, and to H within 2.45, 2.2 and 2.25, and H to O within 1.3.", "film's_making": "The film is modelled by 8 cubic, periodic and stoichiometric cells of 162 atoms, with no surface and no hydrogen of their own. A learned potential cooled each from a melt, at 10 K/ps from 1,900 to 700 K, at no pressure. r²SCAN relaxed the cells to zero pressure, though a cube keeps a shear stress of about 1 GPa, and aged them: it put a vacancy (neutral, and +2) or a proton at each O, or a hydride beside each metal atom, relaxed, undid that and relaxed again, and kept any form that was over 0.04 eV lower with no O–O or metal–metal bond. A wider search can still find lower ones. A sputtered or ALD film isn't made so, and its structure may differ.", "known_errors": "Against PySCF's r²SCAN with all electrons in 11 small molecules, the gradients at In, Ga and Zn were on average 10 to 12% too small with the usual potentials, and 2 to 4% with semicore ones, which free the next s and p shells. With either they were about 4% too small at O, and 3% too large at H. In four cells of amorphous InGaZnO₄, semicore potentials raised In's by 10%, Ga's by 9% and Zn's by 4%. No value here is corrected for that. In five defects' cells with the usual potentials, a cutoff of 600 eV or four k-points moved an element's in r²SCAN by under 1% on average. No larger cell was tried, and no second code has repeated a film.", "lab_check": "Against seven measured couplings of Zn, Ga and O in crystalline oxides and hydroxides, r²SCAN's median miss was 20%, which misses our bar of 15%, LAK's 20% and HSE06's 18%. r²SCAN's were 20 to 26% too small at three Ga, 43% at the one Zn, and up to 17% too large at three O. With semicore potentials, which we tried afterwards, its median miss was 18%. We found none at In or H, or in a film.", "series": "Quadrupole couplings: added H atoms in amorphous Ga–Zn oxide (Ga:Zn = 1:1)", "cell": {"name": "cell 7, site 82", "atoms_with_no_defect": "Ga36 Zn36 O90", "side_Å": 12.69, "film's_density_g/cm³": 5.17}, "charge": "−1", "hydrogen_is": "a hydroxyl", "atoms_within_4_Å_of_the_defect_or_described_below,_by_their_numbers_in_this_cell,_xyz_in_Å": "H 162: 0.00 0.00 0.00; O 89: 0.21 0.72 0.62; O 92: 0.74 -1.49 -0.86; Zn 62: 2.10 0.30 0.68; Zn 52: -0.49 2.38 -0.37; O 82: -2.12 1.21 -0.87; O 78: -0.42 -1.82 1.83; Ga 15: -0.73 -1.69 -1.98; Ga 29: -0.49 -0.20 2.71; O 84: 0.56 1.77 -2.25; Ga 34: 1.05 -2.60 0.95; Ga 2: -2.78 1.08 0.83; O 152: 2.63 -1.59 1.00; O 98: -2.32 -1.98 -1.07; Zn 38: -1.81 -2.59 0.71; O 72: 3.09 0.06 -1.13; O 118: -2.23 0.42 2.45; O 122: -1.11 -0.42 -3.22; Ga 19: 2.62 -1.84 -1.40; Zn 46: 2.15 0.59 -2.79; O 147: 0.76 3.57 0.73; Ga 33: -0.81 1.43 -3.42; O 151: -2.21 2.83 1.31; O 134: 3.29 1.83 0.96; O 161: -0.30 -3.91 0.33; Ga 10: 0.84 1.45 3.87", "about_this_form": ["Its H is bonded as at charge +1, and metals nearby trap the two further electrons. Except in Ga-rich films with no In, such forms nearly always lie over their site's form at +1 in HSE06, even with the Fermi level at the conduction edge."], "nuclei": [{"nucleus": "²H of atom 162", "is": "a hydroxyl's H", "neighbours_(and_how_many_O_each_metal_has)": "nearest O at 0.975 and 1.87 Å; its O has Zn at 1.94 Å (4 O), Zn at 2.05 Å (6 O)", "C_Q_MHz": {"r²SCAN": 0.268, "LAK": 0.267, "HSE06": 0.27}, "η": {"r²SCAN": 0.03, "LAK": 0.03, "HSE06": 0.02}}, {"nucleus": "¹⁷O of atom 89", "is": "a hydroxyl's O", "neighbours_(and_how_many_O_each_metal_has)": "Zn at 1.94 Å (4 O), Zn at 2.05 Å (6 O); H at 0.975 Å", "from_the_defect_Å": 0.97, "in_the_perfect_film": "Ga at 1.85 Å (4 O), Ga at 1.85 Å (4 O), Zn at 1.98 Å (4 O)", "moved_from_there_Å": 1.92, "in_the_perfect_film_in_r²SCAN": {"C_Q_MHz": 5.68, "η": 0.18}, "C_Q_MHz": {"r²SCAN": -4.75, "LAK": -5.14, "HSE06": -4.8}, "η": {"r²SCAN": 0.66, "LAK": 0.58, "HSE06": 0.67}}, {"nucleus": "⁷¹Ga of atom 10", "is": "a metal with a share of the trapped electrons", "neighbours": "O at 1.88, 1.90 and 1.91 Å; nearest metal Ga at 2.41 Å", "from_the_defect_Å": 4.21, "in_the_perfect_film": "O at 1.83, 1.85, 1.86 and 1.86 Å; nearest metal Ga at 2.96 Å", "moved_from_there_Å": 0.26, "s_electrons_gained_in_r²SCAN": 0.1, "in_the_perfect_film_in_r²SCAN": {"C_Q_MHz": -8.0, "η": 0.57}, "C_Q_MHz": {"r²SCAN": -22.9, "LAK": -24.2, "HSE06": -24.3}, "η": {"r²SCAN": 0.3, "LAK": 0.27, "HSE06": 0.28}}, {"nucleus": "⁷¹Ga of atom 29", "is": "a metal with a share of the trapped electrons", "neighbours": "O at 1.85, 1.86 and 2.13 Å; nearest metal Ga at 2.41 Å", "from_the_defect_Å": 2.76, "in_the_perfect_film": "O at 1.81, 1.81, 1.85 and 1.91 Å; nearest metal Ga at 2.96 Å", "moved_from_there_Å": 0.38, "s_electrons_gained_in_r²SCAN": 0.09, "in_the_perfect_film_in_r²SCAN": {"C_Q_MHz": 15.8, "η": 0.84}, "C_Q_MHz": {"r²SCAN": 34.4, "LAK": 35.6, "HSE06": 35.6}, "η": {"r²SCAN": 0.7, "LAK": 0.73, "HSE06": 0.71}}], "other_atoms_within_4_Å": {"columns": "the atom (and its neighbours), its distance from the defect in Å, C_Q in MHz in the perfect film in r²SCAN, the same here in r²SCAN, LAK and HSE06, and η here in r²SCAN", "rows": ["O 92 (Ga3) 1.87 -4.01 -4.56 -4.39 -4.68 0.99", "Zn 62 (4 O) 2.22 36.1 25.7 26.2 26.1 0.06", "Zn 52 (6 O, was 5 O) 2.46 -20.6 23.3 23.9 23.5 0.19", "O 82 (GaZn2) 2.60 4.43 4.16 3.89 4.26 0.54", "O 78 (Ga2Zn) 2.62 4.27 4.87 4.58 5.01 0.09", "Ga 15 (4 O) 2.70 13.2 11.6 11.6 11.8 0.99", "O 84 (GaZn3) 2.92 3.03 2.92 2.83 2.97 0.76", "Ga 34 (5 O) 2.96 -18.4 -19.6 -19.7 -20.4 0.68", "Ga 2 (4 O) 3.10 31.3 33.5 33.5 34.6 0.52", "O 152 (GaZn2, was Ga2Zn2) 3.23 -3.34 -3.37 -3.24 -3.50 0.86", "O 98 (Ga2Zn) 3.24 -3.49 3.37 3.19 3.48 0.96", "Zn 38 (4 O) 3.24 21.9 21.8 22.2 22.3 0.75", "O 72 (Ga2Zn2) 3.29 2.85 -2.96 -2.80 -3.13 0.91", "O 118 (Ga2Zn) 3.34 4.50 -3.95 -3.70 -4.11 0.93", "O 122 (Ga2Zn) 3.44 4.22 -4.23 -4.00 -4.40 0.96", "Ga 19 (5 O, was 6 O) 3.50 13.6 14.9 15.1 15.3 0.77", "Zn 46 (4 O) 3.57 25.7 23.6 24.0 24.0 0.76", "O 147 (GaZn3) 3.73 2.64 2.13 1.98 2.23 0.92", "Ga 33 (4 O) 3.80 21.8 22.2 22.2 23.0 0.68", "O 151 (Ga2Zn2) 3.82 3.56 3.44 3.28 3.55 0.61", "O 134 (GaZn2) 3.88 -3.42 -3.21 -3.02 -3.35 0.69", "O 161 (Ga2Zn2) 3.94 -2.23 -2.44 2.36 -2.55 0.97"]}, "run_times": ["r²SCAN ground state, with core levels and field gradients, in VASP, 2 runs (162 to 163 atoms): 621 to 645 s each on 16 vCPUs (AMD EPYC).", "LAK ground state, with core levels and field gradients, in VASP (163 atoms): 515 s on 16 vCPUs (AMD EPYC).", "HSE06 ground state, with core levels and field gradients, in VASP (163 atoms): 3,128 s on 16 vCPUs (AMD EPYC)."]}